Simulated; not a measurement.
{"formula": "BaNiIrSi2", "space_group": "I-4m2", "property": "Bader charges", "method": {"name": "r²SCAN, with Bader's analysis of the density", "program": "our DFT code", "known_error": "In our tests on over 100 crystals, our DFT code's and VASP's mean charges of an element differed by 0.01 e in the median, and by about 0.3 e at most, in perchlorates, where our DFT code's match a calculation with all the electrons."}, "notes": ["A Bader charge is not an oxidation state: in a salt it's usually smaller, and in an alloy it also counts how the atoms share the space.", "Our own script averages the atoms' charges, and gives any maximum of the density on a bond between two like atoms of a non-metal or metalloid to those atoms.", "Electrons between the atoms, as in an electride, count as an atom's unless the density has a maximum there.", "The values leave out spin–orbit coupling."], "values": {"mean_charges_e": {"Ba": 1.27, "Ni": -0.23, "Ir": -1.98, "Si": 0.47}, "mean_basin_volumes_Å3": {"Ba": 26.1, "Ni": 14.0, "Ir": 25.3, "Si": 17.7}}, "structure": {"cell": {"a": 3.966, "c": 12.82}, "sites": [["Ba", "2a", 0, 0, 0], ["Ni", "2c", 0, 0.5, 0.25], ["Ir", "2d", 0, 0.5, 0.75], ["Si", "4e", 0, 0, 0.3449]], "relaxed_in": "r²SCAN", "starting_structure": "a calculated one from the Alexandria database"}, "ground_state": {"method": "r²SCAN", "program": "our DFT code", "energy_above_hull_meV_per_atom": 89, "magnetic_order": "none"}, "run_times": {"this_property": ["Our DFT code, r²SCAN single point with Bader charges (5 atoms, 972 k-points): 69 s on 4 vCPUs (Intel Xeon)."]}}